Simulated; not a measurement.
{"formula": "RbK4Br5", "space_group": "Immm", "property": "effective masses", "method": {"name": "r²SCAN+rVV10 without spin–orbit coupling or phonons, as the bare bands' conductivity masses, averaged over each edge's carriers at 300 K", "program": "The DFT code and BoltzTraP2 26.3.1", "known_error": "We have no test on bands as narrow as its holes', whose masses depend strongly on the functional, and whose real carriers often hop as small polarons, while in our tests the electrons' masses of 12 semiconductors were 8% off HSE06's."}, "notes": ["A carrier's mass is the harmonic mean over directions.", "The distance to the next band is the least at one k-point, among the states within 0.1 eV of the edge.", "The remaining notes are on the crystal's structure and ground state.", "The gap of a halide in r²SCAN+rVV10 is typically 25 to 35% too narrow, by our tests."], "values": {"electron_mass_mₑ": 0.39, "electron_density_of_states_mass_mₑ": 0.38, "effective_density_of_conduction_states_at_300_K_per_cm3": 5.9e+18, "conduction_bottom_at": "Γ", "distance_to_the_next_conduction_band_eV": 1.24, "hole_mass_mₑ": 3.2, "hole_masses_by_direction_mₑ": {"along a": 3.1, "along b": 3.2, "along c": 3.5}, "hole_density_of_states_mass_mₑ": 5.3, "effective_density_of_valence_states_at_300_K_per_cm3": 3.1e+20, "valence_top_at": "Γ", "distance_to_the_next_valence_band_eV": 0.0}, "structure": {"cell": {"a": 4.663, "b": 6.614, "c": 23.363}, "sites": [["Rb", "2a", 0, 0, 0], ["K", "4i", 0, 0, 0.2025], ["K", "4i", 0, 0, 0.3993], ["Br", "2d", 0.5, 0, 0.5], ["Br", "4j", 0.5, 0, 0.1052], ["Br", "4j", 0.5, 0, 0.301]], "relaxed_in": "r²SCAN+rVV10", "starting_structure": "a calculated one from the Alexandria database"}, "ground_state": {"method": "r²SCAN+rVV10", "program": "dft", "energy_above_hull_meV_per_atom": 4, "magnetic_order": "none"}, "notes_on_the_results": {"notes": ["Two bands meet at the valence top, to within 5 meV."]}, "run_times": {"this_property": ["r²SCAN+rVV10 single point with band energies, 5 runs (10 atoms, 25 k-points): from 10 s (bands at 40 k-points) to 21 s (bands at 107 k-points) on 16 vCPUs (Intel Xeon), summing to 75 s.", "r²SCAN+rVV10 single point with band energies (10 atoms, 25 k-points, bands at 12 k-points): 9 s on 4 vCPUs (Intel Xeon).", "BoltzTraP2, band interpolation and Boltzmann transport (10 atoms, 12 bands, 219 irreducible k-points): 25 s on 4 vCPUs (AMD EPYC).", "Together these used 22 vCPU-minutes."]}}